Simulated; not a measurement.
{"formula": "LaNi2Si2", "space_group": "I4/mmm", "property": "electron–phonon coupling and superconductivity", "method": {"name": "Harmonic phonons and their coupling to the electrons by linear response in r²SCAN, without spin–orbit coupling, and then the isotropic Eliashberg equations, with an assumed μ* of 0.13, the conventional value (arXiv:cond-mat/9604124), which we take at the phonons' root mean square energy", "program": "dft", "known_error": "In our tests on 39 superconductors it gave 0.3 to 5.5 times the measured transition temperature, and typically 1.3 times, on 20 its λ was typically 1.5 times the value inferred from experiment, and a few metals that hardly superconduct, or don't, got transitions of up to 12 K."}, "notes": ["The mesh of phonons stands for a supercell 12 Å wide. The electrons' smearing of 0.4 eV, with which the phonons were calculated, can hide a weak charge-density wave. For the sums over the Fermi surface, the phonons and their coupling were interpolated onto a much denser mesh.", "In our test, V and two compounds of Ni got three to five times their measured transitions, and other crystals that are rich in V, Cr or Ni may too.", "Our own script gets the gap at 0 K, which is Δ and not 2Δ, from the isotropic transition by Mitrović's fit, the coherence length from that gap, and the penetration depth from λ and the plasma energy, as means over directions for a crystal without defects."], "caution": "Some of these results are doubtful; see the notes after them.", "values": {"electron_phonon_coupling_lambda": 0.46, "lambda_by_the_element_that_moves": {"La": 0.11, "Ni": 0.23, "Si": 0.12}, "three_lowest_branches_share_of_lambda_percent": 45, "most_strongly_coupled_share_of_the_zone_that_gives_half_of_lambda_percent": 39, "superconducting_temperature_K": 0.73, "superconducting_temperature_at_other_mu_star_K": {"0.10": 1.4, "0.16": 0.33}, "superconducting_temperature_anisotropic_K": 0.84, "superconducting_temperature_by_mcmillans_formula_K": 0.84, "superconducting_temperature_by_allen_and_dynes_formula_K": 0.86, "superconducting_gap_meV": 0.11, "london_penetration_depth_nm": 51, "coherence_length_nm": 620, "sommerfeld_coefficient_with_phonon_enhancement_mJ_per_K2_per_mol_of_formula_units": 10, "states_of_both_spins_at_fermi_level_per_eV_per_atom": 0.59, "plasma_energy_eV": 4.6, "root_mean_square_fermi_speed_1e6_m_per_s": 0.48, "coupling_weighted_logarithmic_mean_phonon_energy_meV": 16, "coupling_weighted_root_mean_square_phonon_energy_meV": 20, "lambda_times_mean_square_phonon_energy_meV2": 190, "phonon_energy_below_which_half_of_lambda_lies_meV": 14, "highest_phonon_energy_meV": 42}, "structure": {"cell": {"a": 4.097, "c": 9.703}, "sites": [["La", "2a", 0, 0, 0], ["Ni", "4d", 0, 0.5, 0.25], ["Si", "4e", 0, 0, 0.3647]], "relaxed_in": "r²SCAN", "starting_structure": "a calculated one from the Materials Project"}, "ground_state": {"method": "r²SCAN", "program": "dft", "energy_above_hull_meV_per_atom": 0, "magnetic_order": "none"}, "notes_on_the_results": {"notes": ["The density of states is averaged over much less than 0.1 eV, and a mean over that range differs from it.", "The anisotropic transition temperature is from equations that let the gap vary over the Fermi surface, and follow the density of states away from the Fermi level. At a quarter of that temperature, the middle 90% of the states at the Fermi level have gaps of 0.060 to 0.162 meV, a spread of 93% of their mean. With a transition under 1 K, that spread is unsure, and isn't among the values.", "With an eighth of the points on the mesh for the Fermi surface, λ comes out within 1%, and the transition within 0.1 K. The full mesh's density of states is within 3% of the converged one. The phonons' own mesh wasn't refined. At q = (0.5, 0, 0.5) in the reciprocal axes of the cell that is given, where a distortion would double the primitive cell, the phonons are merely interpolated, so an instability there could be missed."]}, "run_times": {"this_property": ["r²SCAN single point, 2 runs (5 atoms): 5 s (128 k-points) and 7 s (1,125 k-points) on 4 vCPUs (AMD EPYC).", "r²SCAN relaxation (5 atoms, 512 k-points, 4 steps): 8 s on 4 vCPUs (AMD EPYC).", "r²SCAN DFPT electron–phonon coupling with its ground state, Boltzmann resistivity and Eliashberg equations (5 atoms, 432 k-points, 16-point q-mesh, 16,000-point fine k- and q-mesh): 41 min on 16 vCPUs (AMD EPYC).", "Together these used 11 vCPU-hours."]}}